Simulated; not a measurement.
{"series": "Knocking atoms off a rearranged form of bare β-Ga₂O₃(010), then modified (O replaced by 2 Cl: 1 in the cell, or 0.7 per nm²), along the normal", "what_changes": "the kicked atoms", "about": "These values are gathered from the members' own records, and the series may have further members that aren't given here. A pair of members is compared in the methods that have both. The methods disagree on it if two put it in opposite orders, each by more than any stated margin, and it's otherwise too close to tell if one is within that margin. Signs are counted likewise. A percentage is null where the mean size is within the margin. Agreement between methods doesn't show that they're right.", "quantities": [{"quantity": "the least kick that takes it off, in eV", "methods_and_checks": ["Molecular dynamics in r²SCAN in VASP, on few k-points, with each threshold found to within 3%. Where surfaces are compared, each has one site, chosen for its few bonds to the host, and beside a foreign atom if any is. It needn't be the easiest site. A group's atoms all get the same velocity, and the threshold for a recoil of just one of them could be quite different. A sample was searched again in other functionals. Three thresholds in r²SCAN were checked against electron-beam damage. A threshold's largest part is the energy to free an atom, which was checked by 24 elements' cohesive energies, without zero-point or spin–orbit terms. In r²SCAN those are a mean of 0.36 eV (6%) off, and the differences between elements 0.51 eV (25%), of which 94% have the right sign. The three thresholds meet the marks that were set beforehand, and those differences miss theirs, of 20%. Neither check has a surface of this sort, so it's unchecked."], "members": [{"member": "Cl from atom 119, with 2 bonds to Ga", "r²SCAN": 5.7}, {"member": "GaCl from atom 107, with 4 bonds to Ga and O", "note": "GaClO leaves. After a weaker kick it comes back while moving fast sideways, and might then bounce off. Its own record lists doubts.", "r²SCAN": 10.0}]}, {"quantity": "the frozen removal energy, in eV", "methods_and_checks": ["In VASP, on few k-points. The energy to take the kicked atoms far away with every atom frozen, theirs and the slab's, as single points on the r²SCAN structure. The slab and the free atoms are each neutral, and each the lowest that a few starting spins led to. The other methods start from r²SCAN's electronic states, and only rVV10 has long-range dispersion. Nothing relaxes, so it's more than a desorption energy. It can't be measured."], "members": [{"member": "Cl from atom 119, with 2 bonds to Ga", "r²SCAN": 4.64, "r²SCAN+rVV10": 4.75, "PBEsol": 4.7, "RPBE": 4.12, "HSE06": 4.65}, {"member": "GaCl from atom 107, with 4 bonds to Ga and O", "note": "Its own record lists doubts.", "r²SCAN": 7.67, "r²SCAN+rVV10": 7.96, "PBEsol": 7.85, "RPBE": 6.19, "HSE06": 7.61}], "agreement": {"margin": 0.1, "all methods": {"on_each_member's_sign": {"agree": 2, "disagree": 0}, "on_each_pair's_order": {"agree": 1, "disagree": 0}}, "r²SCAN+rVV10 against r²SCAN": {"on_each_member's_sign": {"agree": 2, "disagree": 0}, "on_each_pair's_order": {"agree": 1, "disagree": 0}, "mean_difference": 0.2, "mean_absolute_difference_as_percent_of_the_mean_size": 3.2, "mean_absolute_difference_in_changes_between_members_as_percent_of_their_mean_size": 5.9}, "PBEsol against r²SCAN": {"on_each_member's_sign": {"agree": 2, "disagree": 0}, "on_each_pair's_order": {"agree": 1, "disagree": 0}, "mean_difference": 0.12, "mean_absolute_difference_as_percent_of_the_mean_size": 1.9, "mean_absolute_difference_in_changes_between_members_as_percent_of_their_mean_size": 4.0}, "RPBE against r²SCAN": {"on_each_member's_sign": {"agree": 2, "disagree": 0}, "on_each_pair's_order": {"agree": 1, "disagree": 0}, "mean_difference": -1.0, "mean_absolute_difference_as_percent_of_the_mean_size": 16.2, "mean_absolute_difference_in_changes_between_members_as_percent_of_their_mean_size": 31.7}, "HSE06 against r²SCAN": {"on_each_member's_sign": {"agree": 2, "disagree": 0}, "on_each_pair's_order": {"agree": 1, "disagree": 0}, "mean_difference": -0.025, "mean_absolute_difference_as_percent_of_the_mean_size": 0.6, "mean_absolute_difference_in_changes_between_members_as_percent_of_their_mean_size": 2.3}}}]}